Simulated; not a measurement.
{"formula": "Y2AgGa3", "space_group": "Cm", "property": "plasma frequency and Fermi velocity", "method": {"name": "r²SCAN", "program": "The DFT code and BoltzTraP2 26.3.1", "known_error": "In our tests on 28 metals, its plasma frequencies missed the measured ones by 13% in the median and were mostly too high, most of all in the magnets Fe and FeSn, at 1.7 and 2.6 times the measured."}, "notes": ["BoltzTraP2 interpolated the bands from 485 irreducible k-points. The sums over the Fermi surface are at 300 K, without spin–orbit coupling. The plasma frequency is Drude's, unscreened. All electrons are taken to have one mean free path λ, which isn't calculated. Correlations that make electrons heavier are left out.", "These are the figures of the magnetic order that is given, and can change much with that order."], "caution": "The crystal's structure or ground state is in some doubt; see the notes after the results.", "values": {"plasma_frequency_eV": 3.42, "rms_fermi_velocity_1e5_m_per_s": 4.64, "resistivity_times_mean_free_path_1e-16_ohm_m2": 21.2, "lowest_plasma_frequency_eV": 3.11, "highest_plasma_frequency_eV": 3.8, "resistivity_times_mean_free_path_along_best_axis_1e-16_ohm_m2": 17.8, "resistivity_times_mean_free_path_along_worst_axis_1e-16_ohm_m2": 24.3, "spin_polarisation_of_current_percent": 27}, "structure": {"cell": {"a": 10.519, "b": 4.446, "c": 7.229, "beta": 133.17}, "sites": [["Y", "2a", 0, 0, 0], ["Y", "2a", 0.0652, 0, 0.5682], ["Ag", "2a", 0.3646, 0, 0.5687], ["Ga", "2a", 0.3683, 0, 0.1564], ["Ga", "2a", 0.6915, 0, 0.4038], ["Ga", "2a", 0.6965, 0, 0.989]], "relaxed_in": "r²SCAN", "starting_structure": "a calculated one from the Alexandria database"}, "ground_state": {"method": "r²SCAN", "program": "dft", "energy_above_hull_meV_per_atom": 30, "magnetic_order": "ferromagnetic"}, "notes_on_the_results": {"notes": ["The plasma frequency is 3.80 eV at 6° from the normal to the bc plane, 3.32 along b and 3.11 at 6° from c, with a root mean square of 3.42.", "The resistivity times λ is 17.8 × 10⁻¹⁶ Ω m² at 5° from the normal to the bc plane, 22.6 along b and 24.3 at 5° from c, with a harmonic mean of 21.2.", "The mean plasma frequency is 2.73 eV for the majority spin and 2.07 eV for the minority spin, which add in squares. In these sums the two spins have 0.28 and 0.14 states per eV and atom, with root-mean-square velocities of 4.55 and 4.82 × 10⁵ m/s. With one relaxation time, the current's spin polarisation is 27%, in favour of the majority spin.", "The remaining notes are on the crystal's structure and ground state.", "Another structure of this formula, one built by analogy with a form of Er₂CoGa₃, in space group P6_3/mmc, lies 12 meV per atom below the crystal.", "DFT often gives a metal weak moments that the real one lacks, so this one's may not be real."]}, "run_times": {"this_property": ["r²SCAN single point with band energies, 3 runs (6 atoms, 768 k-points, spin-polarised): from 32 s (bands at 163 k-points) to 72 s (bands at 320 k-points) on 16 vCPUs (Intel Xeon), summing to 2.9 min.", "BoltzTraP2, band interpolation and Boltzmann transport, 2 runs (6 atoms, 9 bands): 8 s (163 irreducible k-points) and 10 s (485 irreducible k-points) on 4 vCPUs (AMD EPYC).", "Together these used 48 vCPU-minutes."]}}